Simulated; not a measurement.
{"formula": "Y2Ga3Al", "space_group": "Cm", "property": "electric field gradients and quadrupole couplings", "method": {"name": "r²SCAN", "program": "dft", "known_error": "In our tests on 74 crystals, 83 quadrupole couplings of various elements lay typically 10% from the measured ones, and within 25% four times in five, though small ones can be far off."}, "notes": ["The gradients are for atoms at rest. Vzz is the tensor's principal value of largest size. A coupling is the size of eQVzz/h, for the isotope's tabulated quadrupole moment Q (Stone, IAEA, INDC(NDS)-0833, 2021). A site's number counts its element's sites in the structure's order."], "structure": {"cell": {"a": 10.684, "b": 4.244, "c": 7.035, "beta": 130.19}, "sites": [["Y", "2a", 0, 0, 0], ["Y", "2a", 0.1192, 0, 0.6239], ["Ga", "2a", 0.3958, 0, 0.5966], ["Ga", "2a", 0.7176, 0, 0.4137], ["Ga", "2a", 0.7213, 0, 0.022], ["Al", "2a", 0.3953, 0, 0.206]], "relaxed_in": "r²SCAN", "starting_structure": "a calculated one from the Alexandria database"}, "values": {"sites": {"Y1": {"Vzz_1e21_V_per_m2": -1.32, "asymmetry": 0.75}, "Y2": {"Vzz_1e21_V_per_m2": -1.04, "asymmetry": 0.12}, "Ga1": {"Vzz_1e21_V_per_m2": 5.11, "asymmetry": 0.45, "isotope": "69Ga", "quadrupole_coupling_size_MHz": 21.1, "highest_NQR_line_MHz": 10.9}, "Ga2": {"Vzz_1e21_V_per_m2": 4.08, "asymmetry": 0.03, "isotope": "69Ga", "quadrupole_coupling_size_MHz": 16.9, "highest_NQR_line_MHz": 8.45}, "Ga3": {"Vzz_1e21_V_per_m2": 5.59, "asymmetry": 0.52, "isotope": "69Ga", "quadrupole_coupling_size_MHz": 23.1, "highest_NQR_line_MHz": 12.1}, "Al": {"Vzz_1e21_V_per_m2": 1.43, "asymmetry": 0.02, "Vzz_axis": "along a", "isotope": "27Al", "quadrupole_coupling_size_MHz": 5.07, "highest_NQR_line_MHz": 1.52}}}, "ground_state": {"method": "r²SCAN", "program": "dft", "energy_above_hull_meV_per_atom": 49, "magnetic_order": "none"}, "notes_on_the_results": {"notes": ["By Löwdin's projections, Al's p orbital along the axis of Vzz holds 0.69 electrons, and the two across it 0.76 each on average. These counts move charge from anions to cations, so they compare only between sites with like neighbours, and to about 0.03 electron. In our tests an imbalance of under 0.2 electron followed the gradient poorly.", "At Y1, Y2, Ga1, Ga2 and Ga3, a coarser mesh of k-points may change the gradient by up to a quarter, or by 0.04 × 10²¹ V/m² where it is small."]}, "run_times": {"this_property": ["r²SCAN single point with electric field gradients, 2 runs (6 atoms): 15 s (1,512 k-points) and 42 s (3,456 k-points) on 16 vCPUs (AMD EPYC).", "r²SCAN single point (6 atoms, 720 k-points): 35 s on 4 vCPUs (AMD EPYC).", "Together these used 18 vCPU-minutes."]}}